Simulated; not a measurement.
{"formula": "AgZn2InS4", "space_group": "I-42m", "property": "point defect", "of": {"defect": "Ag vacancy"}, "method": {"name": "HSE06 supercell at one k-point, with the atoms held where r²SCAN left them after a search in PBEsol, and corrected for its size", "program": "VASP 6.6.1, with our DFT code for the band gap and the permittivities, and pydefect 0.10.1 for the correction"}, "notes": ["Charges from +1 to −1 were calculated, in a supercell of 48 atoms whose images lie 10.5 Å apart. There, at one mean-value k-point, away from Γ, VASP relaxed eight defect structures with PBEsol, and then, with r²SCAN, the best at each charge that the defect held. A relaxation stops, often at its first step in the second functional, once it is predicted to gain under 4 meV more in the first or 8 meV in the second, and that gain is counted. One that runs out of steps may have up to 50 meV left. The size correction (after Kumagai and Oba) uses a static permittivity of 9.1 to 9.3 by axis.", "A shallow level's depth isn't the hybrid's own, since the model takes its mass and permittivity from the study in r²SCAN.", "The remaining notes are on the crystal's structure and ground state.", "r²SCAN puts Cu's and Ag's filled d levels too high, so such a compound's gap is typically 0.6 to 1.1 eV too narrow, and can close."], "caution": "Some of these results are doubtful; see the notes after them.", "values": {"host_band_gap_eV": 2.18, "stable_charges": [0, -1], "transition_levels": [{"charges": "0/-1", "above_valence_band_eV": 0.12, "below_conduction_band_eV": 2.06, "kind": "shallow acceptor"}]}, "structure": {"cell": {"a": 5.588, "c": 11.236}, "sites": [["Ag", "2a", 0, 0, 0], ["Zn", "4d", 0, 0.5, 0.25], ["In", "2b", 0, 0, 0.5], ["S", "8i", 0.2455, 0.2455, 0.3637]], "relaxed_in": "r²SCAN", "starting_structure": "a calculated one, made by putting other elements into a structure from the Materials Project or the Crystallography Open Database and relaxing it with the learned potential PET-OMat"}, "ground_state": {"method": "r²SCAN", "program": "our DFT code", "energy_above_hull_meV_per_atom": 18, "magnetic_order": "none"}, "notes_on_the_results": {"notes": ["VASP then ran HSE06 on two of the defect's structures and on the perfect cell, with the atoms held. Those are the states that were stable in r²SCAN or might become so, and the hybrid hasn't tested any other charge. The valence-band top is the perfect cell's highest level, moved by r²SCAN's step from its k-point to the true top, and the gap of 2.2 eV is HSE06's by our DFT code.", "As the Fermi level rises through the gap, the defect's charge goes from 0 to −1. (0/−1) is shallow: no deeper state of its hole was found, and a hydrogen-like model with a calculated band mass of 0.74 free-electron masses binds it by roughly 0.12 eV. No positive state was found to be stable in the gap.", "Counting from the valence-band top, the study from r²SCAN's energies, in the same gap, has (0/−1) shallow, about 0.12 eV from the valence-band top by a hydrogen-like model.", "At a charge of −1, its 4 nearest S (at first 2.53 Å away) move about 0.15 Å inwards.", "In HSE06 some of the charge is in a band at a charge of 0, so that state is left out.", "These further numbers aren't settled. A state at a charge of 0 isn't counted, since some of the charge is in a band. If it is counted, then by HSE06's own states, at 0 and −1, (0/−1) lies 0.11 eV above the valence-band top. The energy of so spread a hole depends on the cell. At its one k-point, the perfect crystal's highest filled level lies 0.16 eV below the valence-band top, and the hole gains up to 0.12 eV by exchange with itself."], "on_the_method": {"known_error": "This sort of defect wasn't checked systematically, but donors' levels deeper than 0.1 eV were 0.3 eV from measured ones on average, and anion vacancies' 0.5 eV."}}, "run_times": {"this_property": ["Our DFT code, r²SCAN single point (8 atoms, 75 k-points): 9 s on 4 vCPUs (AMD EPYC).", "Our DFT code, HSE06 single point (8 atoms, 75 k-points): 25 s on 16 vCPUs (AMD EPYC).", "Our DFT code, r²SCAN single point with band energies (8 atoms, 147 k-points, bands at 4 k-points): 10 s on 4 vCPUs (AMD EPYC).", "Our DFT code, r²SCAN DFPT Γ-point phonons, permittivity and Born charges with their ground state (8 atoms, 5×5×5 k-mesh, 7×7×7 k-mesh for the density and further k-points of its own for the field's response): 28 s on 16 vCPUs (AMD EPYC).", "pydefect, finite-size charge corrections, 8 runs: 2 to 3 s each on 4 vCPUs (AMD EPYC), summing to 22 s.", "Its runs, timed or not, include those on the perfect crystal, and the semilocal search for the defect's structures."]}}